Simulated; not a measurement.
{"material": "I4/mcm W₅Si₃(101) on I4/mcm TiSb₂(112)", "family": "joints between two conductors", "design": {"substrate": "TiSb2", "film": "W5Si3", "fit": 1}, "method": "One abrupt interface between two stoichiometric slabs in vacuum, at 0 K, with the film strained to the substrate. Indices are on the axes of each space group's standard setting. Each crystal was relaxed beforehand in r²SCAN+rVV10 in VASP. The learned potential PET-MAD ranked its faces and endings, and with D3 chose the arrangement, and but for magnetic metals and some other magnets set the film's thinning and inner displacements and each slab's far face, which DFT holds as they are. r²SCAN+rVV10 in our DFT code (PAW, 480 eV, dipole correction) relaxed up to 6 Å on each side of the interface, and the same atoms of each slab alone, for up to three pairs of endings. The values are those of the pair with the highest work of separation less the cost of its two cuts, which is the potential's less what the bare slabs gain in DFT.", "check_against_measurements": {"summary": "The works were compared with published values for 30 pairs. The 6 pairs of solid elements, whose values rest on estimated surface energies, were 0.27 J/m² off (root mean square), but the 24 of a metal on a carbide, nitride or boride, mostly measured as liquid drops and then raised by 28% (the median by which the solid metals' calculated surface energies exceed their liquids' measured surface tensions), were 1.3 J/m² too high on average, and their differences hardly beat predicting none (1.15 against 1.26 J/m²). The work functions of 41 faces, nearly all of elements, were 0.31 eV off, and 0.11 eV too low on average. Works between other compounds, and the distance, are unchecked. About a fifth of the library was added after this comparison: most of its magnets, ordered alloys and semimetals, every crystal of over 24 atoms, and those with Pr, Nd or a noble gas.", "properties": {"work of separation": {"bar": "missed, with an error in a change of 1.18 J/m², against a bar of 0.45 and 1.44 for predicting no change", "least_change_taken_as_resolved": "1.45 J/m²"}, "contact potential": {"bar": "missed, with an error in a change of 0.41 eV, against a bar of 0.30 and 0.82 for predicting no change", "least_change_taken_as_resolved": "0.45 eV"}}}, "warnings": ["Nothing tests how far the two crystals would react in time, or whether this interface could be grown. Other faces, endings or oxygen contents can give very different values."], "substrate": {"formula": "TiSb2", "space_group": "I4/mcm", "lattice_lengths_A": [6.677, 6.677, 5.785], "face": "(112)", "cells_in_the_ending": 1, "outer_planes_before_relaxing": "Sb, Ti₂Sb₂ at 0.7 Å, Sb at 1.5 Å, Sb at 2.5 Å", "on_the_relaxed_bare_face": "each element's outermost atom lies at a depth of 0.0 Å for Sb and 0.9 Å for Ti", "bare_work_function_eV": 4.5}, "film": {"formula": "W5Si3", "space_group": "I4/mcm", "lattice_lengths_A": [9.595, 9.595, 4.925], "face": "(101)", "cells_in_the_ending": 1, "outer_planes_before_relaxing": "W, WSi at 0.5 Å, W₂Si at 0.8 Å, Si at 1.1 Å", "on_the_relaxed_bare_face": "each element's outermost atom lies at a depth of 0.0 Å for W and 0.1 Å for Si", "note": "The lattice lengths are the unstrained crystal's, and the bare levels the strained film's.", "bare_work_function_eV": 4.77}, "fit": "2 cells of W₅Si₃(101) on 2 of TiSb₂(112), with [010] along [1-10], in 104.6 Å² and 156 atoms; the film is strained by +2.7% and −1.6% in the plane and −0.3% along its normal", "values": {"work_of_separation_J_per_m2": 2.65, "shortest_distance_across_A": 2.56, "contact_potential_eV": 0.27}, "standard_errors": {"work_of_separation_J_per_m2": 0.06, "contact_potential_eV": 0.15, "shortest_distance_across_A": 0.04}, "definitions": {"work_of_separation_J_per_m2": "The energy to part the interface into two relaxed slabs, with the film still strained.", "shortest_distance_across_A": "The shortest distance between an atom of the substrate and one of the film.", "contact_potential_eV": "The film's work function less the substrate's, on the bare faces that join.", "standard_errors": "Rough allowances for tied endings, a field in a slab, charge in r²SCAN's bands or a semimetal's gap on the k-mesh. They aren't statistical, and leave out the method's own error."}, "search": ["the learned potential PET-MAD, with D3's dispersion, relaxed 120 placings of 9 pairs of endings, and has a work of separation of 2.95 J/m² for this one", "TiSb₂ ends, before relaxing and in one cell of its face, in Sb, Ti₂Sb₂ at 0.7 Å, Sb at 1.5 Å, Sb at 2.5 Å", "W₅Si₃ ends, before relaxing and in one cell of its face, in W, WSi at 0.5 Å, W₂Si at 0.8 Å, Si at 1.1 Å"], "other_endings": ["in the same DFT with W₅Si₃ ending in W, W at 0.7 Å, WSi at 1.2 Å, W₂Si at 1.5 Å, which ranks 0.13 J/m² behind: contact potential −0.03 eV and work of separation 2.76 J/m², with a bare work function of 4.47 eV for W₅Si₃ and Si–Sb nearest across (its joined cell's furthest atom, of Sb, moved 0.52 Å)", "in the same DFT with W₅Si₃ ending in WSi, W₂Si at 0.4 Å, Si at 0.7 Å, W at 1.1 Å, which ranks 0.26 J/m² behind: contact potential +0.11 eV and work of separation 2.68 J/m², with a bare work function of 4.61 eV for W₅Si₃ and W–Ti nearest across (its joined cell's furthest atom, of Si, moved 0.31 Å)", "another pair of endings ties with the first, in this ranking or in the potential's alone, so its values could have come first"], "bonding": "shortest distance across 2.56 Å (W–Sb, the film's atom first); contacts within 1.17 times their covalent radii and 0.7 Å of both atoms' shortest: W–Sb 14.3 per nm² at 2.56–3.44 Å, W–Ti 9.6 per nm² at 2.64–3.24 Å, Si–Ti 3.8 per nm² at 2.71–3.01 Å, Si–Sb 1.9 per nm² at 2.79–2.86 Å", "structure": {"cell_A": [[0.0, 9.443, 0.0], [-11.074, 0.0, 0.0], [0.0, 0.0, 38.4]], "symbols": "Sb Ti Ti Sb Sb Sb Sb Ti Ti Sb Sb Sb Sb Ti Ti Sb Sb Sb Sb Ti Ti Sb Sb Sb Sb Ti Ti Sb Sb Sb Sb Ti Ti Sb Sb Sb Sb Ti Ti Sb Sb Sb Sb Ti Ti Sb Sb Sb Sb Ti Ti Sb Sb Sb Sb Ti Ti Sb Sb Sb W Si W W Si W Si W W Si W W Si W Si W W Si W W Si W Si W W Si W W Si W Si W W Si W W Si W Si W W Si W W Si W Si W W Si W W Si W Si W W Si W W Si W Si W W Si W W Si W Si W W Si W W Si W Si W W Si W W Si W Si W W Si W W Si W Si W", "substrate_atoms": 60, "positions_from_the_learned_potential_A": [[-2.25, 2.36, 7.02], [-1.24, 4.76, 7.93], [-1.25, 9.41, 7.93], [-4.08, 5.62, 7.66], [-4.09, 8.54, 7.66], [-5.15, 2.36, 8.38], [-1.24, 7.08, 9.5], [-5.28, 0.02, 10.27], [-5.29, 4.7, 10.27], [-2.53, 0.92, 10.27], [-2.53, 3.8, 10.26], [-3.74, 7.08, 10.98], [-5.31, 2.36, 11.98], [-3.78, 4.72, 12.73], [-3.78, -0.0, 12.73], [-1.01, 5.65, 12.73], [-1.01, 8.52, 12.73], [-2.26, 2.36, 13.39], [-3.84, 7.08, 14.43], [-2.24, 9.38, 15.18], [-2.25, 4.78, 15.17], [-5.02, 0.92, 15.19], [-5.04, 3.81, 15.16], [-0.67, 7.08, 16.16], [-2.1, 2.35, 16.59], [-0.65, 4.66, 17.61], [-0.79, 0.03, 17.7], [-3.33, 5.74, 17.82], [-3.48, 8.63, 17.71], [-4.18, 2.85, 18.28], [-7.78, 2.36, 7.02], [-6.78, 4.76, 7.93], [-6.78, 9.41, 7.93], [-9.62, 5.62, 7.66], [-9.63, 8.54, 7.66], [-10.68, 2.36, 8.38], [-6.78, 7.08, 9.5], [-10.82, 0.02, 10.27], [-10.82, 4.7, 10.27], [-8.07, 0.92, 10.27], [-8.07, 3.8, 10.26], [-9.28, 7.08, 10.98], [-10.85, 2.36, 11.98], [-9.31, 4.72, 12.73], [-9.31, 9.44, 12.73], [-6.55, 5.65, 12.73], [-6.55, 8.52, 12.73], [-7.77, 2.35, 13.49], [-9.33, 7.07, 14.49], [-7.79, 9.43, 15.22], [-7.77, 4.69, 15.22], [-10.56, 0.9, 15.19], [-10.55, 3.81, 15.1], [-6.28, 7.07, 16.01], [-7.65, 2.32, 17.06], [-6.27, 4.75, 17.74], [-6.24, 9.42, 17.68], [-8.99, 5.53, 17.78], [-9.01, 8.46, 17.92], [-10.27, 2.31, 18.12], [-3.59, 2.85, 31.38], [-8.39, 3.36, 31.23], [-2.34, 5.57, 30.94], [-10.18, 5.16, 31.07], [-4.87, 5.03, 31.25], [-7.35, 5.65, 30.67], [-6.65, 8.09, 30.94], [-6.06, 2.89, 30.26], [-4.68, 7.06, 29.66], [-3.91, 1.82, 29.05], [-3.4, 4.24, 28.98], [-0.39, 4.92, 28.92], [-5.88, 4.95, 28.81], [-8.47, 4.23, 28.66], [-2.44, 6.54, 28.48], [-7.15, 7.06, 28.07], [-5.83, 2.81, 27.44], [-5.02, 8.07, 27.07], [-4.53, 5.65, 26.78], [-1.53, 4.93, 26.69], [-7.06, 4.94, 26.65], [-9.61, 5.64, 26.56], [-3.58, 3.35, 26.32], [-8.33, 2.82, 25.91], [-6.98, 7.05, 25.25], [-6.19, 1.81, 24.85], [-5.69, 4.24, 24.61], [-2.69, 4.94, 24.49], [-8.24, 4.95, 24.49], [-5.23, 8.95, 24.4], [-4.73, 6.53, 24.13], [-3.94, 2.34, 23.78], [-8.13, 2.83, 23.09], [-7.34, 8.07, 22.68], [-6.84, 5.62, 22.44], [-3.88, 4.93, 22.31], [-9.39, 4.95, 22.31], [-6.34, 0.94, 22.26], [-5.91, 3.37, 21.92], [-5.09, 7.56, 21.62], [-3.77, 2.3, 20.98], [-2.9, 6.58, 20.64], [-7.96, 4.35, 20.31], [-4.97, 4.92, 20.04], [-10.52, 4.86, 20.02], [-1.96, 4.31, 20.07], [-6.8, 6.62, 19.89], [-6.33, 2.23, 19.61], [-9.13, 7.57, 31.38], [-2.85, 8.08, 31.23], [-7.88, 0.85, 30.94], [-4.64, 0.44, 31.07], [-10.41, 0.31, 31.25], [-1.81, 0.93, 30.67], [-1.12, 3.37, 30.94], [-0.52, 7.61, 30.26], [-10.21, 2.34, 29.66], [-9.45, 6.54, 29.05], [-8.94, 8.96, 28.98], [-5.93, 0.2, 28.92], [-0.34, 0.23, 28.81], [-2.93, 8.95, 28.66], [-7.97, 1.81, 28.48], [-1.61, 2.34, 28.07], [-0.29, 7.53, 27.44], [-10.56, 3.35, 27.07], [-10.06, 0.93, 26.78], [-7.07, 0.21, 26.69], [-1.52, 0.22, 26.65], [-4.08, 0.92, 26.56], [-9.12, 8.07, 26.32], [-2.8, 7.54, 25.91], [-1.44, 2.33, 25.25], [-0.66, 6.53, 24.85], [-0.15, 8.96, 24.61], [-8.24, 0.22, 24.49], [-2.7, 0.22, 24.51], [-10.77, 4.24, 24.37], [-10.28, 1.81, 24.11], [-9.48, 7.06, 23.71], [-2.58, 7.55, 23.09], [-1.83, 3.35, 22.65], [-1.29, 0.92, 22.48], [-9.41, 0.21, 22.29], [-3.85, 0.21, 22.35], [-0.84, 5.64, 22.18], [-0.37, 8.08, 21.9], [-10.65, 2.86, 21.61], [-9.32, 7.04, 20.88], [-8.55, 1.84, 20.56], [-2.41, 8.99, 20.36], [-10.55, 0.22, 19.98], [-4.93, 0.14, 20.04], [-7.46, 9.0, 20.17], [-1.45, 1.86, 20.0], [-0.64, 7.05, 19.46]], "relaxed_positions_A": [[-2.25, 2.36, 7.02], [-1.24, 4.76, 7.93], [-1.25, 9.41, 7.93], [-4.08, 5.62, 7.66], [-4.09, 8.54, 7.66], [-5.15, 2.36, 8.38], [-1.24, 7.08, 9.5], [-5.28, 0.02, 10.27], [-5.29, 4.7, 10.27], [-2.53, 0.92, 10.27], [-2.53, 3.8, 10.26], [-3.74, 7.08, 10.98], [-5.31, 2.36, 11.98], [-3.78, 4.72, 12.73], [-3.78, 0.0, 12.73], [-1.01, 5.65, 12.73], [-1.01, 8.52, 12.73], [-2.26, 2.36, 13.39], [-3.84, 7.09, 14.44], [-2.27, 9.41, 15.17], [-2.29, 4.76, 15.18], [-5.03, 0.92, 15.18], [-5.07, 3.82, 15.18], [-0.73, 7.09, 16.18], [-2.11, 2.35, 16.64], [-0.68, 4.64, 17.62], [-0.82, 0.05, 17.68], [-3.37, 5.7, 17.81], [-3.48, 8.61, 17.76], [-4.31, 2.76, 18.21], [-7.78, 2.36, 7.02], [-6.78, 4.76, 7.93], [-6.78, 9.41, 7.93], [-9.62, 5.62, 7.66], [-9.63, 8.54, 7.66], [-10.68, 2.36, 8.38], [-6.78, 7.08, 9.5], [-10.82, 0.02, 10.27], [-10.82, 4.7, 10.27], [-8.07, 0.92, 10.27], [-8.07, 3.8, 10.26], [-9.28, 7.08, 10.98], [-10.85, 2.36, 11.98], [-9.31, 4.72, 12.73], [-9.31, 9.44, 12.73], [-6.55, 5.65, 12.73], [-6.55, 8.52, 12.73], [-7.77, 2.35, 13.47], [-9.35, 7.07, 14.52], [-7.81, 9.44, 15.22], [-7.8, 4.69, 15.2], [-10.57, 0.9, 15.2], [-10.58, 3.82, 15.1], [-6.29, 7.08, 16.01], [-7.66, 2.33, 17.05], [-6.31, 4.78, 17.69], [-6.25, 9.42, 17.67], [-9.0, 5.52, 17.77], [-9.04, 8.48, 17.94], [-10.27, 2.3, 18.1], [-3.63, 2.89, 31.42], [-8.43, 3.4, 31.27], [-2.38, 5.61, 30.98], [-10.22, 5.2, 31.11], [-4.91, 5.07, 31.29], [-7.39, 5.69, 30.7], [-6.69, 8.13, 30.98], [-6.1, 2.93, 30.3], [-4.71, 7.1, 29.7], [-3.95, 1.86, 29.09], [-3.44, 4.28, 29.01], [-0.43, 4.96, 28.96], [-5.92, 4.99, 28.85], [-8.5, 4.27, 28.7], [-2.47, 6.58, 28.52], [-7.19, 7.1, 28.11], [-5.87, 2.85, 27.48], [-5.06, 8.11, 27.1], [-4.56, 5.69, 26.82], [-1.57, 4.97, 26.73], [-7.1, 4.98, 26.69], [-9.65, 5.68, 26.6], [-3.62, 3.39, 26.35], [-8.37, 2.86, 25.95], [-7.01, 7.1, 25.29], [-6.23, 1.85, 24.89], [-5.71, 4.28, 24.63], [-2.73, 4.97, 24.5], [-8.26, 4.99, 24.52], [-5.26, 8.98, 24.44], [-4.76, 6.56, 24.15], [-3.96, 2.38, 23.81], [-8.14, 2.87, 23.11], [-7.37, 8.12, 22.69], [-6.86, 5.69, 22.46], [-3.92, 4.97, 22.29], [-9.42, 5.01, 22.33], [-6.37, 1.0, 22.31], [-5.95, 3.42, 21.9], [-5.07, 7.59, 21.64], [-3.79, 2.32, 20.97], [-2.91, 6.62, 20.64], [-8.02, 4.4, 20.32], [-4.99, 4.92, 19.98], [-10.52, 4.91, 20.03], [-1.95, 4.39, 20.09], [-6.8, 6.65, 19.82], [-6.36, 2.2, 19.64], [-9.17, 7.61, 31.42], [-2.89, 8.12, 31.27], [-7.92, 0.89, 30.98], [-4.68, 0.48, 31.11], [-10.45, 0.35, 31.29], [-1.85, 0.97, 30.7], [-1.15, 3.41, 30.98], [-0.56, 7.65, 30.3], [-10.25, 2.38, 29.7], [-9.49, 6.58, 29.09], [-8.97, 9.0, 29.01], [-5.97, 0.24, 28.96], [-0.38, 0.27, 28.85], [-2.97, 8.99, 28.7], [-8.01, 1.85, 28.52], [-1.65, 2.38, 28.11], [-0.33, 7.57, 27.48], [-10.59, 3.39, 27.1], [-10.1, 0.97, 26.82], [-7.1, 0.25, 26.73], [-1.56, 0.26, 26.69], [-4.11, 0.96, 26.6], [-9.16, 8.11, 26.35], [-2.83, 7.58, 25.95], [-1.48, 2.37, 25.29], [-0.69, 6.57, 24.89], [-0.17, 8.99, 24.64], [-8.28, 0.25, 24.51], [-2.72, 0.26, 24.53], [-10.8, 4.28, 24.44], [-10.3, 1.86, 24.14], [-9.51, 7.11, 23.77], [-2.59, 7.59, 23.13], [-1.87, 3.4, 22.65], [-1.32, 0.98, 22.5], [-9.47, 0.25, 22.29], [-3.89, 0.25, 22.37], [-0.85, 5.7, 22.24], [-0.42, 8.13, 21.88], [-10.64, 2.92, 21.68], [-9.33, 7.09, 20.89], [-8.6, 1.87, 20.55], [-2.44, 9.05, 20.38], [-10.58, 0.25, 19.96], [-4.93, 0.14, 20.03], [-7.46, 9.02, 20.21], [-1.45, 1.92, 19.95], [-0.66, 7.09, 19.41]], "largest_force_eV_per_A": 0.061}, "run_times": ["structure search with the learned potential PET-MAD and D3 (156 atoms): 1,143 s on 16 vCPUs (AMD EPYC).", "r²SCAN+rVV10 relaxation of a slab in our DFT code, 7 runs (60 to 156 atoms): 98 to 908 s each on 16 vCPUs (Intel Xeon).", "r²SCAN+rVV10 single point of a slab in our DFT code, 3 runs (156 atoms): 145 to 332 s each on 60 vCPUs (AMD EPYC, Intel Xeon).", "r²SCAN+rVV10 single point of a slab in our DFT code, 4 runs (60 to 96 atoms): 93 to 171 s each on 16 vCPUs (Intel Xeon)."]}